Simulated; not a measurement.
{"formula": "CoAuS2", "space_group": "R-3m", "property": "infrared spectrum", "method": {"name": "r²SCAN, from the harmonic vibrations at Γ and the Born charges", "program": "dft", "known_error": "In our tests of r²SCAN on 200 measured infrared and Raman lines of 41 crystals, half of the frequencies were within 1.6% and nine in ten within 7%, soft ones worst, but no intensity was compared with a measurement."}, "notes": ["By symmetry, the optical modes are A1g + Eg, seen in Raman spectra alone; and 2A2u + 2Eu, seen in infrared spectra alone.", "Only a few kinds of bond are examined in naming a mode's motion, so it may also stretch others.", "The lines are at their harmonic, transverse frequencies. Stability away from Γ wasn't calculated. Intensities are areas, averaged over directions and for a mole of the formula as it's written. A relative one has the largest as 100, and is null where symmetry forbids the line. Brackets give the direction of the field that is absorbed. Only the main shares of the kinetic energy are given.", "The values leave out spin–orbit coupling.", "The remaining notes are on the crystal's structure and ground state.", "With spin–orbit coupling a gap in r²SCAN is usually too narrow, so it needn't be nearer the real one than the gap without."], "structure": {"cell": {"a": 3.358, "c": 20.705}, "sites": [["Co", "3a", 0, 0, 0], ["Au", "3b", 0, 0, 0.5], ["S", "6c", 0, 0, 0.3883]], "relaxed_in": "r²SCAN", "starting_structure": "a calculated one from the Open Quantum Materials Database"}, "values": {"infrared_active_lines": 4, "strongest_line_cm-1": 428, "its_intensity_km_per_mol": 25.6, "total_intensity_km_per_mol": 38.6, "highest_polar_longitudinal_frequency_cm-1": 430, "lines": [{"frequency_cm-1": 93, "symmetry": "Eu (⊥ c)", "relative_intensity": 6, "raman_active": false, "kinetic_energy": "Au 38%, Co 36%, S 26%"}, {"frequency_cm-1": 210, "symmetry": "A2u (∥ c)", "relative_intensity": 39, "raman_active": false, "kinetic_energy": "Co 57%, Au 34%"}, {"frequency_cm-1": 295, "symmetry": "Eg", "relative_intensity": null, "raman_active": true, "kinetic_energy": "S 100%"}, {"frequency_cm-1": 416, "symmetry": "Eu (⊥ c)", "relative_intensity": 6, "raman_active": false, "kinetic_energy": "S 54%, Co 46%", "motion": "stretches Co–S"}, {"frequency_cm-1": 428, "symmetry": "A2u (∥ c)", "relative_intensity": 100, "raman_active": false, "kinetic_energy": "S 71%, Co 25%", "motion": "stretches Co–S and Au–S"}, {"frequency_cm-1": 439, "symmetry": "A1g", "relative_intensity": null, "raman_active": true, "kinetic_energy": "S 100%", "motion": "stretches Au–S"}]}, "ground_state": {"method": "r²SCAN", "program": "dft", "energy_above_hull_meV_per_atom": 0, "magnetic_order": "none"}, "notes_on_the_results": {"notes": ["The Born charges, as means over directions and each element's atoms, are −0.22 for Co, −0.03 for Au and 0.12 for S. A line's dipole needn't follow from the mean Born charges, since their principal values run from −1.20 to 0.27 for Co and from −0.22 to 0.35 for Au.", "The remaining notes are on the crystal's structure and ground state.", "At its size, the gap in r²SCAN is typically 20 to 40% too narrow, by our tests, and can be under half the real one."]}, "run_times": {"this_property": ["r²SCAN DFPT Γ-point phonons, permittivity and Born charges with their ground state (4 atoms, 432 k-points, further k-points of its own for the field's response): 16 s on 16 vCPUs (AMD EPYC)."]}}